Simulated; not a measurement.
{"formula": "Rb2MgSnCl6", "space_group": "Fm-3m", "property": "relaxed structure and formation energy", "method": {"name": "r²SCAN+rVV10", "program": "dft"}, "notes": ["A learned potential took the relaxation's first steps, and DFT finished it. No distortion of lower symmetry was looked for, except any that an order of spins or orbitals brings, so the crystal may be unstable against one.", "The values with spin–orbit coupling rest on a further run, with no atom moved. All the others leave it out.", "The hull is built from a list of measured and predicted phases of these elements, in the same method. Most of those were relaxed by a learned potential and then loosely by DFT, which in a few left the potential's cell as it was.", "The formation energy is relative to bcc Rb, hcp Mg, grey Sn and Cl₂ molecules.", "Our list of phases has no other structure of this formula, so none was compared.", "The gap of a halide in r²SCAN+rVV10 is typically 25 to 35% too narrow, by our tests."], "values": {"formation_energy_eV_per_atom": -1.954, "energy_above_hull_meV_per_atom": 45, "cohesive_energy_eV_per_atom": 3.44, "band_gap_eV": 3.39, "gap_is_direct": false, "least_direct_gap_eV": 3.72, "density_g_per_cm3": 3.04, "volume_Å3_per_atom": 28.76, "magnetic_order": "none", "formation_energy_with_spin_orbit_eV_per_atom": -1.951, "band_gap_with_spin_orbit_eV": 3.34, "least_direct_gap_with_spin_orbit_eV": 3.68, "dimensions_of_bonding": 3, "is_polar": false, "nearest_neighbours_Å": {"Mg–Cl": 2.48, "Sn–Cl": 2.76, "Rb–Cl": 3.71}, "neighbours": {"Rb": "12 Cl at 3.71 Å [RbCl₁₂ cuboctahedron]", "Mg": "6 Cl at 2.48 Å [MgCl₆ octahedron]", "Sn": "6 Cl at 2.76 Å [SnCl₆ octahedron]", "Cl": "1 Mg at 2.48 Å, 1 Sn at 2.76 Å and 4 Rb at 3.71 Å"}, "lowest_mixture_of_other_formulas": [{"formula": "RbMgCl3", "space_group": "P6_3/mmc", "share_of_atoms": 0.5, "formation_energy_eV_per_atom": -2.307, "structure_is_from": "the Materials Project"}, {"formula": "RbSnCl3", "space_group": "P2_1/c", "share_of_atoms": 0.5, "formation_energy_eV_per_atom": -1.691, "structure_is_by_analogy": true}], "energy_above_that_mixture_meV_per_atom": 45}, "structure": {"cell": {"a": 10.478}, "sites": [["Rb", "8c", 0.25, 0.25, 0.25], ["Mg", "4a", 0, 0, 0], ["Sn", "4b", 0.5, 0.5, 0.5], ["Cl", "24e", 0.2365, 0, 0]], "relaxed_in": "r²SCAN+rVV10", "before_relaxation": {"source": "a calculated one from the Open Quantum Materials Database", "space_group": "Fm-3m", "cell": {"a": 10.563}, "sites": [["Rb", "8c", 0.25, 0.25, 0.25], ["Mg", "4a", 0, 0, 0], ["Sn", "4b", 0.5, 0.5, 0.5], ["Cl", "24e", 0.2363, 0, 0]]}}, "notes_on_the_results": {"notes": ["Through its 6 Cl, Mg shares corners with 6 Sn. Through its 6 Cl, Sn shares corners with 6 Mg. That count leaves out Rb.", "No moments survive from a start with parallel spins.", "The band gap is indirect, from W to L. The least direct gap lies at L."], "on_the_method": {"known_error": "On compounds with a large volume per atom in our tests, it missed measured formation enthalpies by 0.06 eV per atom and volumes by 1.7% on average. Its competing phases and elements may have used any of our builds. Put on one zero, their energies agreed within 0.13 meV per atom in nine of ten, but about one magnetic run in fifty ended in another state."}}, "run_times": {"relaxation_and_ground_state": ["The learned potential PET-MAD, first guess at the structure, which DFT may not use (10 atoms): 12 s on 4 vCPUs (AMD EPYC).", "r²SCAN+rVV10 single point, 2 runs (10 atoms, 3×3×3 k-mesh): 5 s and 8 s (spin-polarised) on 4 vCPUs (Intel Xeon).", "r²SCAN+rVV10 relaxation, 2 runs (10 atoms): 10 s (5×5×5 k-mesh, 2 steps) and 11 s (3×3×3 k-mesh, 5 steps) on 4 vCPUs (Intel Xeon).", "r²SCAN+rVV10 single point with band energies, 2 runs (10 atoms, 3×3×3 k-mesh): 9 s (bands at 22 k-points) and 9 s (bands at 13 k-points) on 4 vCPUs (Intel Xeon).", "r²SCAN+rVV10+SOC single point with band energies (10 atoms, 3×3×3 k-mesh, bands at 9 k-points): 6 s on 16 vCPUs (Intel Xeon).", "Together these used 5.9 vCPU-minutes."]}}